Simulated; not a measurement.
{"fragment": "H", "formula": "H", "covered_by": "Cl*, 9 in the cell, or 8.8 a nm²", "face": "IrAl(110)", "about": "Part of a network of reactions for the thermal atomic layer deposition of IrAl on itself. The slab was cut from the crystal at rev-vdW-DF2's lattice (a = 3.006 Å), and is 6.5 Å thick, with its lowest 50% of atoms held and Al and Ir outermost. In rev-vdW-DF2 it had the lowest surface energy, by only 1 to 3%, of 8 endings of 5 low-index faces that aren't polar, each in its smallest cell, at chemical potentials midway between those of the film's equilibria with its two neighbouring solids. In rev-vdW-DF2's tests of this slab with Cl, CO and an adatom, a finer k-mesh than the energies' moved an energy of adsorption by up to 0.04 eV (2.2%), a wider cell (where the site was the same) by 0.02 eV (1.0%), and more held layers by 0.08 eV (4.1%), where the percentages are of those energies' mean size.", "method": "Plane-wave PAW DFT in our DFT code. rev-vdW-DF2 made the structures and vibrations, from starts that learned potentials proposed, and r²SCAN+rVV10, optB88-vdW and RPBE are single points on those structures. optB88-vdW is close kin to rev-vdW-DF2, so their agreement shows little. RPBE has no dispersion, so it binds large fragments too weakly, to the slab and to each other. A star marks what is adsorbed. Energies are electronic, with no zero-point energy unless they say so. PET-MAD ran with D3 dispersion. The slab is Al32Ir32, with its lowest 32 atoms held, in a cell of 1.02 nm² by 22.5 Å, with a dipole correction. Its k-mesh is 2×2 shifted for structures and 3×3 for energies, which are extrapolated from a Gaussian smearing of 0.2 eV. Each energy had a search for lower electronic states. rev-vdW-DF2's also tested for a magnet, and the other methods have spin only where it found one. In a bond or a structure the slab's atoms are marked (s) and the layer's (l), and z is from the slab's highest atom under the layer alone. Atoms count as bonded within 1.22 times the sum of their covalent radii plus 0.1 Å, and hollows of different stacking aren't told apart. Wavenumbers are with the slab held still, so by the reduced mass the stretch of a bond to one of its atoms is too low, by up to about half where that atom is much the lighter. The layer is held still too, so the stretch of a heavy atom's bond to one of its light atoms can be several times too low. The layer's copies are spectators, and whatever the equation names is added to them. Every structure has that same count, which stay whole on the slab but are arranged anew, and its energy is taken against the layer alone, as its own search arranged it, which needn't be the lowest way. What is added can squeeze the spectators into the rest of a small cell, which can cost more than on a wide face at this coverage. Only a metal atom that is added, bare or in a complex, may bond to spectators, and not if one of its ligands is their like. Any other bond to one counts as another species, and so as another step. Whether such a layer would form, or last at a process's temperature, isn't tested here.", "the_layer_alone_in_rev-vdW-DF2": {"copies_by_their_bonds": {"Cl to 2 Al and 1 Ir": 4, "Cl to 1 Ir": 2, "Cl to 1 Al and 1 Ir": 2, "Cl to 1 Al": 1}}, "known_errors": ["Against 9 binding energies of H, O and small molecules on Ru, Rh and Ir, derived from measurements, the mean absolute error was 0.33 eV (29% of the mean size) in rev-vdW-DF2, 0.49 (43%) in r²SCAN+rVV10, 0.33 (29%) in optB88-vdW and 0.29 (25%) in RPBE. In rev-vdW-DF2, all of them were too strong. RPBE's error is mostly that of NH₃ and two alkanes, which it binds too weakly or not at all. In rev-vdW-DF2, 7 differences between them of over 0.2 eV (0.61 on average) were 25% off, and 100% had the right sign. So rev-vdW-DF2 missed our pass mark (0.2 eV and 25%, with differences under 50% off and 85% right in sign). Trends between faces are barely tested. No measured case had a halogen, a precursor or a large ligand, or was on Mo or a compound.", "That check is of clean faces. Among spectators only two values were checked, water's binding among O on Ru and CO's barrier to burning among O on Rh (with 0.44 of a layer, against the measured 0.5), and the mean absolute error was 0.18 eV (20% of the mean size) in rev-vdW-DF2, 0.33 (37%) in r²SCAN+rVV10, 0.18 (21%) in optB88-vdW and 0.27 (30%) in RPBE. These are too few for a pass.", "A lower arrangement may exist. A fragment that is no step's reactant has seldom had such a start.", "Of 161 random states and tops on covered faces, a search twice as long from another seed found one lower by over 0.1 eV for 29 (18%), by 1.12 eV at most, and only a higher one for 25. It found one for 1 of the 2 that had none.", "In 14 random cases with no spin in the narrower cells, VASP's r²SCAN+rVV10 gave the saddles' heights over their two ends within 0.008 eV of this program's on average (1.0% of their mean size), and 0.04 eV at worst."], "search": "The learned potential PET-MAD relaxed 128 starts, and then 64 changes to the lowest. Some were set aside, as it bonded to a spectator (14 starts). Another learned potential relaxed the lowest again. DFT relaxed 4 of the proposed structures.", "reaction": "0.5 H2(g) → H*", "its_energy_eV": {"covered": {"rev-vdW-DF2": -0.15, "r²SCAN+rVV10": -0.28, "optB88-vdW": -0.11, "RPBE": -0.05, "range": "0.23 eV, 156% of their mean size (0.17 eV without RPBE)", "signs": "agree"}, "clean": {"rev-vdW-DF2": -0.62, "r²SCAN+rVV10": -0.73, "optB88-vdW": -0.57, "RPBE": -0.52}}, "rise_from_the_clean_face_eV": {"rev-vdW-DF2": 0.48, "r²SCAN+rVV10": 0.45, "optB88-vdW": 0.47, "RPBE": 0.46, "range": "0.03 eV, 6% of their mean size (0.03 eV without RPBE)", "signs": "agree"}, "in_rev-vdW-DF2": {"bonded": "H to 1 Ir", "bonded_on_the_clean_face": "H to 1 Ir", "bonds_to_the_slab_Å": {"H1–Ir(s)": [1.63]}, "bader_charge_e": -0.24, "work_function_eV": {"the_layer_alone": 6.16, "with_it": 5.97}, "wavenumbers_cm-1": "589 834 1994", "to_the_nearest_spectators_Å": ["H1–Cl(l) 2.39", "H1–Cl(l) 2.71", "H1–Cl(l) 3.17"], "structure_Å": "H1 0.00 0.00 0.41; Ir(s) 0.95 -0.52 -0.80; Cl(l) -1.51 1.59 1.36; Cl(l) 2.25 -1.28 1.23; Cl(l) -0.61 -2.89 1.55"}, "notes_on_the_results": {"doubts": ["H*, with the layer, moves an atom of the slab by about 0.93 Å, so it doesn't simply lie on the face as that was cut."]}, "run_times": ["a search for a fragment's layers with the learned potential PET-MAD (80 atoms): 2,032 s on 16 vCPUs (AMD EPYC).", "anneals by molecular dynamics, and relaxations with a learned potential, and not DFT (73 atoms): 96 s on one shared H100.", "relaxations with a learned potential, and not DFT, 2 runs (73 to 74 atoms): 1 s each on one shared H100.", "rev-vdW-DF2 relaxation of a slab in our DFT code, 9 runs (73 to 74 atoms): 31 to 167 s each on 16 vCPUs (AMD EPYC, Intel Xeon).", "rev-vdW-DF2 single point on a slab in our DFT code, with a search for lower electronic states, 3 runs (73 to 74 atoms): 39 to 253 s each on 16 vCPUs (AMD EPYC, Intel Xeon).", "a search for a fragment's poses with the learned potential PET-MAD (65 atoms): 64 s on 16 vCPUs (Intel Xeon).", "a search for a fragment's poses among spectators with the learned potential PET-MAD (74 atoms): 261 s on 16 vCPUs (Intel Xeon).", "r²SCAN+rVV10 single point on a slab in our DFT code, with a search for lower electronic states, 2 runs (73 to 74 atoms): 120 to 144 s each on 16 vCPUs (AMD EPYC, Intel Xeon).", "optB88-vdW single point on a slab in our DFT code, with a search for lower electronic states, 2 runs (73 to 74 atoms): 57 to 70 s each on 16 vCPUs (AMD EPYC, Intel Xeon).", "RPBE single point on a slab in our DFT code, with a search for lower electronic states, 2 runs (73 to 74 atoms): 30 to 34 s each on 16 vCPUs (AMD EPYC, Intel Xeon).", "rev-vdW-DF2 force constants of an adsorbate by finite differences in our DFT code (74 atoms): 60 s on 16 vCPUs (AMD EPYC)."]}